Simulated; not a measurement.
{"formula": "Pt5Se4", "space_group": "P2_1/c", "property": "relaxed structure and ground state", "method": {"name": "HSEsol", "program": "dft", "in_general": "The crystal is relaxed with density functional theory in a plane-wave PAW code, using HSEsol, a hybrid of PBEsol with a quarter of exact exchange at short range, with spin. DFT starts from a learned potential's guess (PET-MAD or PET-OMat) where that lies near the starting structure, and from the starting structure too where the guess goes far. A few collinear magnetic orders are tried wherever a moment survives, and the relaxation keeps the starting symmetry unless such an order lowers it. All this is at 0 K, for perfectly ordered crystals, without zero-point energy, spin–orbit coupling, a Hubbard U or long-range dispersion forces. Here r²SCAN relaxes each crystal first and searches its magnetic orders. HSEsol then relaxes it again on a coarser k-mesh, and its energy is corrected to the usual mesh by the change that r²SCAN shows between the two. In HSE06, where we tested it, that leaves an error of about 2 meV per atom in an insulator, and up to 20 in a metal. Where both functionals give a crystal no moments and a gap of over 0.15 eV, and r²SCAN shows that the coarser mesh displaces its structure, that is corrected in the same way.", "caveats": ["HSEsol keeps HSE06's screening length, which HSE06's authors chose partly by its agreement with 13 solids' measured band gaps."]}, "notes": ["HSEsol began from r²SCAN's result, and ran on a coarser k-mesh. Its energy is corrected to the usual mesh by the change that r²SCAN shows between the two, which in a metal leaves it uncertain by 5 to 20 meV per atom."], "structure": {"cell": {"a": 6.548, "b": 4.581, "c": 11.057, "beta": 101.78}, "sites": [["Pt", "2a", 0, 0, 0], ["Pt", "4e", 0.2229, 0.161, 0.6742], ["Pt", "4e", 0.3317, 0.6688, 0.0026], ["Se", "4e", 0.0893, 0.1351, 0.3621], ["Se", "4e", 0.4851, 0.5422, 0.3557]], "relaxed_in": "HSEsol", "starting_structure": "a measured one from the Crystallography Open Database", "before_relaxation": {"space_group": "P2_1/c", "cell": {"a": 6.577, "b": 4.61, "c": 11.122, "beta": 101.59}, "sites": [["Pt", "2a", 0, 0, 0], ["Pt", "4e", 0.223, 0.163, 0.674], ["Pt", "4e", 0.331, 0.67, 0.003], ["Se", "4e", 0.089, 0.132, 0.364], ["Se", "4e", 0.491, 0.532, 0.359]]}}, "values": {"volume_Å3_per_atom": 18.04, "density_g_per_cm3": 13.21, "formation_energy_eV_per_atom": -0.456, "band_gap_eV": 0.0, "magnetic_order": "none"}, "measured": ["Measured at an unlisted temperature: a = 6.577 Å, b = 4.610 Å, c = 11.122 Å and β = 101.59° (Matković and Schubert, Journal of the Less Common Metals, 1977; COD 9012387). The relaxed volume is 1.7% smaller. In the measured cell, the relaxed fractional coordinates put every atom within 0.07 Å of its measured place."], "notes_on_the_results": {"notes": ["Relaxed Pt₅Se₄: space group P2_1/c, 18 atoms in the primitive cell, 18.04 Å³ per atom, 13.21 g/cm³", "Neighbours: Pt1 has 2 Se at 2.41 Å and 4 Pt (2 at 2.64 and 2 at 2.67 Å). Pt2 has 4 Se (2 at 2.42, 1 at 2.54 and 1 at 2.59 Å) and 2 Pt at 2.63 and 2.67 Å [PtSe₄, with angles of 77 to 163°; 1 more Se at 3.38 Å]. Pt3 has 3 Se (1 at 2.42 and 2 at 2.46 Å) and 3 Pt (1 at 2.63, 1 at 2.64 and 1 at 2.70 Å). Se1 has 4 Pt (1 at 2.41, 2 at 2.42 and 1 at 2.59 Å). Se2 has 4 Pt (1 at 2.42, 2 at 2.46 and 1 at 2.54 Å).", "Formation energy: −0.456 eV per atom, from fcc Pt (space group Fm-3m, ferromagnetic in the lowest state that our search found in HSEsol, unlike the real metal) and trigonal Se (space group P3_121).", "Magnetism: no moments. No lower state with moments came from a search in r²SCAN, or from a start with high spins in HSEsol. HSEsol wasn't started with opposed spins, with which it often opens a gap in a salt whose d levels are partly filled. So such a state may lie lower.", "r²SCAN had relaxed the crystal to 18.78 Å³ per atom.", "Band gap (HSEsol): none, so it is a metal."]}, "run_times": {"this_calculation": ["r²SCAN single point, 5 runs (18 atoms): from 9 s (36 k-points) to 2.2 min (288 k-points) on 4 vCPUs, summing to 5.5 min.", "r²SCAN single point, 2 runs (18 atoms): 14 s (108 k-points, light settings) and 16 s (288 k-points) on 16 vCPUs.", "r²SCAN relaxation (18 atoms, 120 k-points, 6 steps): 19 s on 16 vCPUs (AMD EPYC).", "r²SCAN+U single point (18 atoms, 32 k-points, spin-polarised): 25 s on 4 vCPUs (AMD EPYC).", "r²SCAN+U single point, 4 runs (18 atoms): from 13 s (108 k-points, spin-polarised, light settings) to 27 s (288 k-points) on 16 vCPUs, summing to 81 s.", "HSEsol single point, 2 runs (18 atoms, 36 k-points): 2.5 to 5.8 min each on 16 vCPUs (AMD EPYC).", "HSEsol single point, 2 runs (18 atoms, 36 k-points, spin-polarised): 3.1 to 6.0 min each on 32 vCPUs.", "PBEsol+U single point (18 atoms, 8 k-points, spin-polarised): 8 s on 4 vCPUs (AMD EPYC).", "HSEsol relaxation (18 atoms, 36 k-points, 6 steps): 24 min on 16 vCPUs (Intel Xeon).", "Together these used 14 vCPU-hours."]}}